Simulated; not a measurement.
{"formula": "LaY2In", "space_group": "Imm2", "property": "electric field gradients and quadrupole couplings", "method": {"name": "r²SCAN", "program": "dft", "known_error": "In our tests on 74 crystals, 83 quadrupole couplings of various elements lay typically 10% from the measured ones, and within 25% four times in five, though small ones can be far off."}, "notes": ["The gradients are for atoms at rest. Vzz is the tensor's principal value of largest size. A coupling is the size of eQVzz/h, for the isotope's tabulated quadrupole moment Q (Stone, IAEA, INDC(NDS)-0833, 2021). A site's number counts its element's sites in the structure's order.", "Spin–orbit coupling is left out, which can move the gradients at and beside In. In our tests it moved some heavy elements' by next to nothing, and Bi's in Bi₂Se₃ by over half."], "caution": "Some of these results are doubtful; see the notes after them.", "values": {"sites": {"La": {"Vzz_1e21_V_per_m2": 16.0, "asymmetry": 0.57, "isotope": "139La", "quadrupole_coupling_size_MHz": 79.6, "highest_NQR_line_MHz": 16.5}, "Y1": {"Vzz_1e21_V_per_m2": 11.5, "asymmetry": 0.24}, "Y2": {"Vzz_1e21_V_per_m2": -2.81, "asymmetry": 0.36}, "In": {"Vzz_1e21_V_per_m2": -1.49, "asymmetry": 0.77, "Vzz_axis": "along b", "isotope": "115In", "quadrupole_coupling_size_MHz": 27.8, "highest_NQR_line_MHz": 4.4}}}, "structure": {"cell": {"a": 3.999, "b": 5.325, "c": 11.813}, "sites": [["La", "2a", 0, 0, 0], ["Y", "2a", 0, 0, 0.4385], ["Y", "2b", 0, 0.5, 0.2171], ["In", "2b", 0, 0.5, 0.7315]], "relaxed_in": "r²SCAN", "starting_structure": "a calculated one from the Alexandria database"}, "ground_state": {"method": "r²SCAN", "program": "dft", "energy_above_hull_meV_per_atom": 82, "magnetic_order": "none"}, "notes_on_the_results": {"notes": ["By Löwdin's projections, In's p orbital along the axis of Vzz holds 0.91 electrons, and the two across it 0.81 each on average. These counts move charge from anions to cations, so they compare only between sites with like neighbours, and to about 0.03 electron. In our tests an imbalance of under 0.2 electron followed the gradient poorly.", "At La, Y1 and Y2, a coarser mesh of k-points may change the gradient by up to a quarter, or by 0.04 × 10²¹ V/m² where it is small."]}, "run_times": {"this_property": ["r²SCAN single point with electric field gradients, 2 runs (4 atoms): 21 s (3,087 k-points) and 52 s (8,232 k-points) on 16 vCPUs (Intel Xeon).", "r²SCAN single point (4 atoms, 2,000 k-points): 1.8 min on 4 vCPUs (Intel Xeon).", "Together these used 27 vCPU-minutes."]}}